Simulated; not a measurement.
{"formula": "Mn2AgAu9", "space_group": "P4/mmm", "property": "Bader charges", "method": {"name": "r²SCAN, with Bader's analysis of the density", "program": "our DFT code", "known_error": "In our tests on over 100 crystals, our DFT code's and VASP's mean charges of an element differed by 0.01 e in the median, and by about 0.3 e at most, in perchlorates, where our DFT code's match a calculation with all the electrons."}, "notes": ["Sites are numbered by element in the order of the structure's list, and are given only where an element's atoms differ by 0.05 e or more.", "A Bader charge is not an oxidation state: in a salt it's usually smaller, and in an alloy it also counts how the atoms share the space.", "Our own script averages the atoms' charges, and gives any maximum of the density on a bond between two like atoms of a non-metal or metalloid to those atoms.", "Electrons between the atoms, as in an electride, count as an atom's unless the density has a maximum there.", "The values leave out spin–orbit coupling.", "The remaining notes are on the crystal's structure and ground state.", "r²SCAN can give a metal moments that are too large, or that the real one lacks, and can choose the wrong order."], "caution": "The crystal's structure or ground state is in some doubt; see the notes after the results.", "values": {"mean_charges_e": {"Mn": 1.09, "Ag": 0.27, "Au": -0.27}, "charges_of_unlike_sites_e": {"Au1": -0.13, "Au2": -0.36, "Au3": -0.34, "Au4": -0.24}, "mean_basin_volumes_Å3": {"Mn": 11.2, "Ag": 15.3, "Au": 18.7}}, "structure": {"cell": {"a": 4.102, "c": 12.254}, "sites": [["Mn", "2g", 0, 0, 0.3329], ["Ag", "1a", 0, 0, 0], ["Au", "1c", 0.5, 0.5, 0], ["Au", "2e", 0, 0.5, 0.5], ["Au", "2h", 0.5, 0.5, 0.335], ["Au", "4i", 0, 0.5, 0.1706]], "relaxed_in": "r²SCAN", "starting_structure": "a calculated one from the Alexandria database"}, "ground_state": {"method": "r²SCAN", "program": "our DFT code", "energy_above_hull_meV_per_atom": 26, "magnetic_order": "antiferromagnetic"}, "notes_on_the_results": {"notes": ["The remaining notes are on the crystal's structure and ground state.", "In its magnetic order, a distortion strains the crystal by up to 0.4%, which is averaged out in the structure that is given."]}, "run_times": {"this_property": ["Our DFT code, r²SCAN single point with Bader charges (24 atoms, 216 k-points, spin-polarised): 83 s on 16 vCPUs (Intel Xeon)."]}}